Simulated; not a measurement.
{"formula": "Y5Zn2Ga", "space_group": "I4/mcm", "property": "relaxed structure and formation energy", "method": {"name": "r²SCAN", "program": "dft", "known_error": "On alloys and other crystals with few anions or none in our tests, it missed measured formation enthalpies by 0.05 eV per atom and volumes by 1.5% on average. Its competing phases and elements may have used any of our builds. Put on one zero, their energies agreed within 0.13 meV per atom in nine of ten, but about one magnetic run in fifty ended in another state."}, "notes": ["DFT took every step of the relaxation. No distortion of lower symmetry was looked for, except any that an order of spins or orbitals brings, so the crystal may be unstable against one.", "The hull is built from a list of measured and predicted phases of these elements, in the same method. Most of those were relaxed by a learned potential and then loosely by DFT, which in a few left the potential's cell as it was.", "In our tests the cohesive energies of 22 transition metals missed by 0.4 eV per atom on average, and a compound carries its elements' errors in proportion.", "The states at the Fermi level are averaged over about 0.1 eV.", "A label such as Y1 counts that element's sites, in the structure's order.", "The formation energy is relative to hcp Y (ferromagnetic in r²SCAN, unlike the real metal; the moments lower that metal by about 40 meV per Y atom), hcp Zn and α-Ga.", "Our list of phases has no other structure of this formula, so none was compared."], "caution": "Some of these results are doubtful; see the notes after them.", "structure": {"cell": {"a": 7.414, "c": 14.965}, "sites": [["Y", "4c", 0, 0, 0], ["Y", "16l", 0.1695, 0.6695, 0.15], ["Zn", "8h", 0.3806, 0.8806, 0], ["Ga", "4a", 0, 0, 0.25]], "relaxed_in": "r²SCAN", "before_relaxation": {"source": "a calculated one from the Alexandria database", "space_group": "I4/mcm", "cell": {"a": 7.411, "c": 15.077}, "sites": [["Y", "4c", 0, 0, 0], ["Y", "16l", 0.1697, 0.6697, 0.1509], ["Zn", "8h", 0.3795, 0.8795, 0], ["Ga", "4a", 0, 0, 0.25]]}}, "values": {"formation_energy_eV_per_atom": -0.376, "energy_above_hull_meV_per_atom": 30, "cohesive_energy_eV_per_atom": 3.67, "band_gap_eV": 0.0, "states_at_fermi_level_per_eV_per_atom": 0.66, "unenhanced_sommerfeld_coefficient_mJ_per_K2_per_mol_of_atoms": 1.57, "density_g_per_cm3": 5.21, "volume_Å3_per_atom": 25.71, "magnetic_order": "ferromagnetic", "kind_of_order_is_decided_in_this_method": false, "net_moment_μB_per_formula_unit": 0.38, "dimensions_of_bonding": 3, "is_polar": false, "nearest_neighbours_Å": {"Zn–Zn": 2.5, "Y–Zn": 2.96, "Y–Ga": 3.13}, "neighbours": {"Y1": "4 Zn at 2.96 Å, 8 Y at 3.55 Å and 2 Ga at 3.74 Å", "Y2": "3 Zn (2 at 3.12 and 1 at 3.15 Å), 2 Ga at 3.13 Å and 10 Y at 3.44 to 3.91 Å", "Zn": "1 Zn at 2.50 Å and 8 Y (2 at 2.96, 4 at 3.12 and 2 at 3.15 Å)", "Ga": "10 Y (8 at 3.13 and 2 at 3.74 Å)"}, "lowest_mixture_of_other_formulas": [{"formula": "Y2Zn", "space_group": "Pnma", "share_of_atoms": 0.562, "formation_energy_eV_per_atom": -0.273, "structure_is_from": "OQMD"}, {"formula": "Y3Ga2", "space_group": "I4/mcm", "share_of_atoms": 0.312, "formation_energy_eV_per_atom": -0.653, "structure_is_from": "the Materials Project"}, {"formula": "YZn", "space_group": "Pm-3m", "share_of_atoms": 0.125, "formation_energy_eV_per_atom": -0.385, "structure_is_from": "the Materials Project"}], "energy_above_that_mixture_meV_per_atom": 30}, "notes_on_the_results": {"notes": ["Its moments are too faint for the states to be ranked, so the kind of order isn't decided.", "Started from a learned potential's guess instead, DFT relaxes the crystal into another form, which isn't clearly lower.", "The relaxed crystal is itself among the listed phases, one from Alexandria.", "DFT often gives a metal weak moments that the real one lacks, so this one's may not be real."]}, "run_times": {"relaxation_and_ground_state": ["The learned potential PET-MAD, first guess at the structure, which DFT may not use (16 atoms): 12 s on 4 vCPUs (AMD EPYC).", "r²SCAN single point, 11 runs (16 atoms): from 11 s (75 k-points, light settings) to 45 s (75 k-points, spin-polarised, light settings) on 4 vCPUs (AMD EPYC), summing to 5.2 min.", "r²SCAN single point, 9 runs (16 atoms, spin-polarised): from 11 s to 61 s (both of those: 75 k-points, light settings) on 16 vCPUs (AMD EPYC), summing to 4.8 min.", "r²SCAN relaxation, 4 runs (16 atoms): from 13 s (5×5×5 k-mesh, 5 steps) to 57 s (5×5×5 k-mesh, spin-polarised, 6 steps) on 16 vCPUs (AMD EPYC), summing to 2.0 min.", "r²SCAN single point with band energies (16 atoms, 245 k-points, bands at 70 k-points, spin-polarised): 48 s on 16 vCPUs (AMD EPYC).", "Together these used 2.4 vCPU-hours."]}}